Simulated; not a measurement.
{"formula": "SnBiP", "space_group": "C2/m", "property": "band gap", "method": {"name": "HSE06, without phonons or spin–orbit coupling, but for the values that name the coupling", "program": "dft", "known_error": "In our tests HSE06 closed several narrow gaps, of up to 0.3 eV, and an optical one of 0.75 eV. A zero can also be false where the real crystal has a lower symmetry."}, "structure": {"cell": {"a": 5.005, "b": 20.691, "c": 3.253, "beta": 106.95}, "sites": [["Sn", "4g", 0, 0.1042, 0], ["Bi", "4h", 0, 0.2991, 0.5], ["P", "4i", 0.3493, 0, 0.1825]], "relaxed_in": "r²SCAN+rVV10", "starting_structure": "a calculated one from the Alexandria database"}, "values": {"band_gap_eV": 0.0, "band_gap_with_spin_orbit_eV": 0.0}, "ground_state": {"method": "r²SCAN+rVV10", "program": "dft", "energy_above_hull_meV_per_atom": 98, "band_gap_eV": 0.0, "band_gap_with_spin_orbit_eV": 0.0, "magnetic_order": "none"}, "notes_on_the_results": {"notes": ["When HSE06 is made self-consistent with spin–orbit coupling, there is still no gap.", "The remaining notes are on the crystal's structure and ground state.", "The crystal's relaxation began in space group P-1 with 6 atoms in the primitive cell, and ended within 0.03 Å of the higher symmetry of space group C2/m."]}, "run_times": {"this_property": ["HSE06 single point with band energies (6 atoms, 96 k-points, bands at 11 k-points): 22 s on 16 vCPUs (AMD EPYC).", "r²SCAN+SOC single point with band energies (6 atoms, 192 k-points, with a search for the band edges over many further k-points): 29 s on 16 vCPUs (AMD EPYC).", "HSE06+SOC single point with band energies (6 atoms, 96 k-points, bands at 5 k-points): 2.5 min on 16 vCPUs (AMD EPYC).", "r²SCAN single point (6 atoms, 80 k-points): 10 s on 4 vCPUs (AMD EPYC).", "r²SCAN single point (6 atoms, 640 k-points): 13 s on 16 vCPUs (AMD EPYC).", "r²SCAN single point with band energies (6 atoms, 288 k-points, bands at 734 k-points): 12 s on 16 vCPUs (AMD EPYC).", "Together these used 61 vCPU-minutes."]}}